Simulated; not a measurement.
{"material": "InAs/Zn₀.₆₂₅Mg₀.₃₇₅Se₀.₅₆₂₅Te₀.₄₃₇₅ on InAs(110)", "family": "junctions between semiconductors of different families", "design": {"substrate": "InAs", "face": "110", "first": "InAs", "second": "Zn0.625Mg0.375Se0.5625Te0.4375"}, "junction": "InAs/Zn₀.₆₂₅Mg₀.₃₇₅Se₀.₅₆₂₅Te₀.₄₃₇₅ on InAs(110)", "substrate": "InAs", "face": "110", "method": "VASP. Each layer is strained to the substrate's lattice and relaxed in r²SCAN+rVV10. Its band edges are HSE06's, plus the shift that spin–orbit coupling gives the valence edge in r²SCAN. A superlattice of the two, relaxed in r²SCAN, lines them up. An alloy's conduction edge is the centre of its lowest unfolded valley. Its valence edge comes from the centre of its cell's three top levels, split again by the standard three-band formula, with its parents' calculated splitting under this strain and the cell's own strength of spin–orbit coupling.", "check_against_measurements": {"summary": "Against 14 measured junctions between families, the barrier for holes missed by 0.38 eV on average and by up to 0.75. Ten have germanium or its tin alloy as one side, six of them from one laboratory, and all ten steps came out too large in size. Only two join a III–V to a II–VI, and both came out about 0.2 eV too small. The other two, with silicon and copper chloride, came out 0.6 eV too small, and silicon-rich layers were left out of these rules after that was seen. Ten were measured on (001), where the offset depends on the interface's make-up, and all were calculated on (110). Barriers for electrons missed by 0.34 on average, their changes were no better than predicting none, and the gaps weren't scored.", "properties": {"barrier for holes": {"bar": "missed, with values 0.38 eV off on average against a bar of 0.34, though its error in a change is 0.17 where predicting no change has 0.49", "least_change_taken_as_resolved": "0.65 eV"}}, "failed": {"barrier for electrons": "an error in a change of 0.34 eV, against a bar of 0.17 and 0.33 for predicting no change"}}, "limits": "The atoms are at rest and the interfaces abrupt. Each layer is taken as coherent and uniform, whether or not it could be grown so. This method's gaps are mostly too small, by up to about 0.3 eV in cubic III–V compounds, 0.5 in cubic II–VI ones and 0.9 in ZnO, so it can close a narrow gap that is really open. Real interfaces between families mix and dope each other, which is left out. Against the centre of the top levels in cells of 256 atoms, in r²SCAN without spin–orbit coupling, an alloy's valence edge was mostly within 0.04 eV, but up to 0.12 too low in alloys of very unlike anions, whose highest, partly localised level lay up to 0.18 above it. The small cell also mixes the valleys, so the conduction edge can lie 0.3 eV above the cell's lowest level, and is then uncertain by about 0.1.", "definition": "A barrier is the step in energy that a carrier meets in passing from the first layer into the second, as the mean of the superlattice's two interfaces. For electrons it is the second layer's conduction edge less the first's, and for holes the first layer's valence edge less the second's.", "barriers_eV": {"HSE06": {"electrons": 0.994, "holes": 0.728}, "HSE06 with spin–orbit coupling": {"electrons": 0.994, "holes": 0.701}}, "alignment_as_calculated": "of type I, with both carriers in the first layer", "first_layer": {"material": "InAs", "cell": "four atoms", "unstrained_a_by_Vegards_law_A": 6.086, "mean_strain_in_plane_percent": 0.0, "strain_along_growth_axis_percent": -0.0, "mean_tensile_stress_in_plane_GPa": -0.0, "mean_bond_lengths_A": {"In–As": 2.635}, "band_gap_eV": {"HSE06": 0.407, "HSE06 with spin–orbit coupling": 0.3}, "HSE06_valleys_above_conduction_edge_eV": {"Γ": [-0.0], "L": [1.19, 1.19, 1.19, 1.19], "X": [1.74, 1.74, 1.74], "Δ": [1.8, 1.8, 1.8]}, "r2SCAN_splitting_of_top_two_valence_bands_eV": 0.0, "structure_before_relaxing": {"cell_A": [[4.303, 0.0, 0.0], [0.0, 6.086, 0.0], [0.0, 0.0, 4.303]], "symbols": ["In", "As", "In", "As"], "positions_A": [[0.0, 0.0, 1.076], [0.0, 1.522, 3.228], [2.152, 3.043, 3.228], [2.152, 4.564, 1.076]]}, "structure_after_relaxing": {"cell_A": [[4.303, 0.0, 0.0], [0.0, 6.086, 0.0], [0.0, 0.0, 4.303]], "symbols": ["In", "As", "In", "As"], "positions_A": [[0.0, 0.0, 1.076], [0.0, 1.522, 3.228], [2.152, 3.043, 3.228], [2.152, 4.564, 1.076]]}}, "second_layer": {"material": "Zn0.625Mg0.375Se0.5625Te0.4375", "cell": "one special quasirandom structure of 32 atoms", "unstrained_a_by_Vegards_law_A": 5.96, "mean_strain_in_plane_percent": 2.11, "strain_along_growth_axis_percent": -1.34, "mean_tensile_stress_in_plane_GPa": 2.1, "mean_bond_lengths_A": {"Mg–Se": 2.591, "Mg–Te": 2.779, "Zn–Se": 2.513, "Zn–Te": 2.646}, "band_gap_eV": {"HSE06": 2.129, "HSE06 with spin–orbit coupling": 1.995}, "HSE06_valleys_above_conduction_edge_eV": {"Γ": [0.0], "L": [0.98, 0.98, 1.23, 1.23], "X": [1.19, 1.19, 1.12], "Δ": [1.31, 1.32, 1.25]}, "splitting_of_top_two_valence_bands_from_its_parents_under_this_strain_eV": 0.162, "small_cells_own_highest_level_above_the_valence_edge_eV": 0.013, "structure_before_relaxing": {"cell_A": [[8.607, 0.0, 0.0], [0.0, 12.172, 0.0], [0.0, 0.0, 8.324]], "symbols": ["Zn", "Se", "Mg", "Te", "Zn", "Te", "Mg", "Se", "Mg", "Se", "Zn", "Se", "Mg", "Se", "Mg", "Se", "Zn", "Te", "Zn", "Te", "Zn", "Te", "Mg", "Se", "Zn", "Se", "Zn", "Te", "Zn", "Te", "Zn", "Se"], "positions_A": [[0.0, 0.0, 1.04], [0.0, 1.522, 3.121], [2.152, 3.043, 3.121], [2.152, 4.564, 1.04], [0.0, 0.0, 5.202], [0.0, 1.522, 7.283], [2.152, 3.043, 7.283], [2.152, 4.564, 5.202], [0.0, 6.086, 1.04], [0.0, 7.608, 3.121], [2.152, 9.129, 3.121], [2.152, 10.65, 1.04], [0.0, 6.086, 5.202], [0.0, 7.608, 7.283], [2.152, 9.129, 7.283], [2.152, 10.65, 5.202], [4.303, 0.0, 1.04], [4.303, 1.522, 3.121], [6.455, 3.043, 3.121], [6.455, 4.564, 1.04], [4.303, 0.0, 5.202], [4.303, 1.522, 7.283], [6.455, 3.043, 7.283], [6.455, 4.564, 5.202], [4.303, 6.086, 1.04], [4.303, 7.608, 3.121], [6.455, 9.129, 3.121], [6.455, 10.65, 1.04], [4.303, 6.086, 5.202], [4.303, 7.608, 7.283], [6.455, 9.129, 7.283], [6.455, 10.65, 5.202]]}, "structure_after_relaxing": {"cell_A": [[8.607, 0.0, 0.0], [0.0, 12.172, 0.0], [0.0, 0.0, 8.316]], "symbols": ["Zn", "Se", "Mg", "Te", "Zn", "Te", "Mg", "Se", "Mg", "Se", "Zn", "Se", "Mg", "Se", "Mg", "Se", "Zn", "Te", "Zn", "Te", "Zn", "Te", "Mg", "Se", "Zn", "Se", "Zn", "Te", "Zn", "Te", "Zn", "Se"], "positions_A": [[0.047, -0.058, 1.173], [-0.075, 1.441, 3.164], [2.018, 3.002, 3.235], [2.19, 4.717, 1.078], [-0.02, -0.164, 5.068], [0.023, 1.363, 7.238], [2.184, 3.12, 7.157], [2.194, 4.712, 5.149], [-0.01, 6.386, 1.075], [0.023, 7.797, 3.202], [2.161, 9.132, 3.151], [2.115, 10.649, 1.163], [-0.003, 6.141, 5.191], [-0.033, 7.745, 7.215], [2.064, 9.263, 7.273], [2.136, 10.657, 5.093], [4.22, -0.178, 1.093], [4.346, 1.434, 3.162], [6.515, 2.971, 3.202], [6.453, 4.618, 1.135], [4.33, -0.265, 5.158], [4.28, 1.311, 7.25], [6.424, 3.063, 7.157], [6.427, 4.618, 5.093], [4.351, 6.225, 1.174], [4.3, 7.693, 3.168], [6.45, 9.056, 3.206], [6.47, 10.574, 1.055], [4.33, 6.055, 5.058], [4.364, 7.614, 7.222], [6.529, 9.131, 7.145], [6.481, 10.586, 5.147]]}}, "superlattice_before_relaxing": {"cell_A": [[8.607, 0.0, 0.0], [0.0, 12.172, 0.0], [0.0, 0.0, 33.845]], "symbols": ["In", "As", "In", "As", "In", "As", "In", "As", "In", "As", "In", "As", "In", "As", "In", "As", "In", "As", "In", "As", "In", "As", "In", "As", "In", "As", "In", "As", "In", "As", "In", "As", "In", "As", "In", "As", "In", "As", "In", "As", "In", "As", "In", "As", "In", "As", "In", "As", "In", "As", "In", "As", "In", "As", "In", "As", "In", "As", "In", "As", "In", "As", "In", "As", "Zn", "Se", "Mg", "Te", "Zn", "Te", "Mg", "Se", "Mg", "Se", "Zn", "Se", "Mg", "Se", "Mg", "Se", "Zn", "Te", "Zn", "Te", "Zn", "Te", "Mg", "Se", "Zn", "Se", "Zn", "Te", "Zn", "Te", "Zn", "Se", "Zn", "Se", "Mg", "Te", "Zn", "Te", "Mg", "Se", "Mg", "Se", "Zn", "Se", "Mg", "Se", "Mg", "Se", "Zn", "Te", "Zn", "Te", "Zn", "Te", "Mg", "Se", "Zn", "Se", "Zn", "Te", "Zn", "Te", "Zn", "Se"], "positions_A": [[8.607, 0.0, 1.076], [8.607, 1.522, 3.228], [2.152, 3.043, 3.228], [2.152, 4.564, 1.076], [8.607, 0.0, 5.379], [8.607, 1.522, 7.531], [2.152, 3.043, 7.531], [2.152, 4.564, 5.379], [8.607, 0.0, 9.683], [8.607, 1.522, 11.834], [2.152, 3.043, 11.834], [2.152, 4.564, 9.683], [8.607, 0.0, 13.986], [8.607, 1.522, 16.138], [2.152, 3.043, 16.138], [2.152, 4.564, 13.986], [8.607, 6.086, 1.076], [8.607, 7.608, 3.228], [2.152, 9.129, 3.228], [2.152, 10.65, 1.076], [8.607, 6.086, 5.379], [8.607, 7.608, 7.531], [2.152, 9.129, 7.531], [2.152, 10.65, 5.379], [8.607, 6.086, 9.683], [8.607, 7.608, 11.834], [2.152, 9.129, 11.834], [2.152, 10.65, 9.683], [8.607, 6.086, 13.986], [8.607, 7.608, 16.138], [2.152, 9.129, 16.138], [2.152, 10.65, 13.986], [4.303, 0.0, 1.076], [4.303, 1.522, 3.228], [6.455, 3.043, 3.228], [6.455, 4.564, 1.076], [4.303, 0.0, 5.379], [4.303, 1.522, 7.531], [6.455, 3.043, 7.531], [6.455, 4.564, 5.379], [4.303, 0.0, 9.683], [4.303, 1.522, 11.834], [6.455, 3.043, 11.834], [6.455, 4.564, 9.683], [4.303, 0.0, 13.986], [4.303, 1.522, 16.138], [6.455, 3.043, 16.138], [6.455, 4.564, 13.986], [4.303, 6.086, 1.076], [4.303, 7.608, 3.228], [6.455, 9.129, 3.228], [6.455, 10.65, 1.076], [4.303, 6.086, 5.379], [4.303, 7.608, 7.531], [6.455, 9.129, 7.531], [6.455, 10.65, 5.379], [4.303, 6.086, 9.683], [4.303, 7.608, 11.834], [6.455, 9.129, 11.834], [6.455, 10.65, 9.683], [4.303, 6.086, 13.986], [4.303, 7.608, 16.138], [6.455, 9.129, 16.138], [6.455, 10.65, 13.986], [0.047, 12.114, 18.387], [8.532, 1.441, 20.378], [2.018, 3.002, 20.449], [2.19, 4.717, 18.291], [8.586, 12.008, 22.282], [0.023, 1.363, 24.452], [2.184, 3.12, 24.371], [2.194, 4.712, 22.363], [8.597, 6.386, 18.289], [0.023, 7.797, 20.416], [2.161, 9.132, 20.365], [2.115, 10.649, 18.377], [8.604, 6.141, 22.405], [8.574, 7.745, 24.429], [2.064, 9.263, 24.486], [2.136, 10.657, 22.306], [4.22, 11.994, 18.307], [4.346, 1.434, 20.376], [6.515, 2.971, 20.416], [6.453, 4.618, 18.349], [4.33, 11.907, 22.372], [4.28, 1.311, 24.464], [6.424, 3.063, 24.371], [6.427, 4.618, 22.307], [4.351, 6.225, 18.388], [4.3, 7.693, 20.382], [6.45, 9.056, 20.42], [6.47, 10.574, 18.269], [4.33, 6.055, 22.272], [4.364, 7.614, 24.436], [6.529, 9.131, 24.359], [6.481, 10.586, 22.361], [0.047, 12.114, 26.703], [8.532, 1.441, 28.694], [2.018, 3.002, 28.764], [2.19, 4.717, 26.607], [8.586, 12.008, 30.597], [0.023, 1.363, 32.768], [2.184, 3.12, 32.686], [2.194, 4.712, 30.679], [8.597, 6.386, 26.604], [0.023, 7.797, 28.732], [2.161, 9.132, 28.68], [2.115, 10.649, 26.692], [8.604, 6.141, 30.721], [8.574, 7.745, 32.745], [2.064, 9.263, 32.802], [2.136, 10.657, 30.622], [4.22, 11.994, 26.622], [4.346, 1.434, 28.692], [6.515, 2.971, 28.732], [6.453, 4.618, 26.664], [4.33, 11.907, 30.688], [4.28, 1.311, 32.78], [6.424, 3.063, 32.687], [6.427, 4.618, 30.622], [4.351, 6.225, 26.704], [4.3, 7.693, 28.698], [6.45, 9.056, 28.735], [6.47, 10.574, 26.585], [4.33, 6.055, 30.588], [4.364, 7.614, 32.752], [6.529, 9.131, 32.675], [6.481, 10.586, 30.677]]}, "superlattice_after_relaxing": {"cell_A": [[8.607, 0.0, 0.0], [0.0, 12.172, 0.0], [0.0, 0.0, 33.845]], "symbols": ["In", "As", "In", "As", "In", "As", "In", "As", "In", "As", "In", "As", "In", "As", "In", "As", "In", "As", "In", "As", "In", "As", "In", "As", "In", "As", "In", "As", "In", "As", "In", "As", "In", "As", "In", "As", "In", "As", "In", "As", "In", "As", "In", "As", "In", "As", "In", "As", "In", "As", "In", "As", "In", "As", "In", "As", "In", "As", "In", "As", "In", "As", "In", "As", "Zn", "Se", "Mg", "Te", "Zn", "Te", "Mg", "Se", "Mg", "Se", "Zn", "Se", "Mg", "Se", "Mg", "Se", "Zn", "Te", "Zn", "Te", "Zn", "Te", "Mg", "Se", "Zn", "Se", "Zn", "Te", "Zn", "Te", "Zn", "Se", "Zn", "Se", "Mg", "Te", "Zn", "Te", "Mg", "Se", "Mg", "Se", "Zn", "Se", "Mg", "Se", "Mg", "Se", "Zn", "Te", "Zn", "Te", "Zn", "Te", "Mg", "Se", "Zn", "Se", "Zn", "Te", "Zn", "Te", "Zn", "Se"], "positions_A": [[8.617, -0.104, 1.221], [8.608, 1.546, 3.255], [2.151, 3.079, 3.181], [2.141, 4.584, 1.026], [8.612, 0.015, 5.408], [8.611, 1.521, 7.571], [2.155, 3.044, 7.533], [2.159, 4.554, 5.374], [8.611, -0.003, 9.728], [8.609, 1.526, 11.88], [2.152, 3.051, 11.814], [2.153, 4.579, 9.674], [8.618, 0.013, 14.05], [8.634, 1.427, 16.277], [2.162, 2.94, 16.031], [2.157, 4.558, 13.974], [8.593, 6.078, 1.171], [8.612, 7.634, 3.271], [2.153, 9.154, 3.232], [2.15, 10.577, 1.034], [8.613, 6.075, 5.396], [8.611, 7.617, 7.534], [2.156, 9.14, 7.546], [2.159, 10.666, 5.395], [8.61, 6.099, 9.688], [8.606, 7.588, 11.858], [2.155, 9.108, 11.864], [2.155, 10.642, 9.716], [8.616, 6.09, 14.036], [8.621, 7.631, 16.156], [2.162, 9.121, 16.101], [2.166, 10.673, 13.989], [4.314, -0.14, 1.241], [4.311, 1.548, 3.246], [6.464, 3.08, 3.194], [6.466, 4.553, 1.016], [4.307, 0.024, 5.4], [4.307, 1.525, 7.559], [6.46, 3.044, 7.546], [6.457, 4.557, 5.385], [4.308, -0.007, 9.703], [4.31, 1.542, 11.834], [6.464, 3.063, 11.849], [6.462, 4.575, 9.693], [4.305, 0.029, 13.985], [4.286, 1.41, 16.211], [6.455, 2.896, 16.084], [6.46, 4.55, 14.032], [4.316, 6.033, 1.212], [4.307, 7.636, 3.282], [6.463, 9.145, 3.206], [6.478, 10.561, 0.992], [4.306, 6.086, 5.415], [4.306, 7.613, 7.564], [6.458, 9.137, 7.514], [6.457, 10.668, 5.364], [4.309, 6.094, 9.723], [4.311, 7.586, 11.9], [6.459, 9.118, 11.823], [6.46, 10.644, 9.677], [4.303, 6.09, 14.089], [4.305, 7.595, 16.261], [6.457, 9.066, 15.988], [6.453, 10.684, 13.938], [0.083, 12.208, 18.283], [8.54, 1.439, 20.375], [2.031, 2.965, 20.489], [2.213, 4.654, 18.308], [8.581, 12.015, 22.28], [0.02, 1.385, 24.434], [2.182, 3.13, 24.358], [2.182, 4.725, 22.356], [8.604, 6.302, 18.33], [0.016, 7.801, 20.4], [2.164, 9.143, 20.335], [2.142, 10.686, 18.339], [8.591, 6.148, 22.382], [8.562, 7.739, 24.418], [2.045, 9.254, 24.451], [2.126, 10.657, 22.285], [4.211, 12.123, 18.157], [4.34, 1.42, 20.359], [6.51, 2.938, 20.432], [6.417, 4.596, 18.375], [4.325, 11.903, 22.354], [4.274, 1.325, 24.44], [6.418, 3.067, 24.341], [6.425, 4.626, 22.291], [4.33, 6.268, 18.301], [4.295, 7.686, 20.357], [6.439, 9.065, 20.425], [6.466, 10.682, 18.33], [4.326, 6.063, 22.263], [4.348, 7.624, 24.421], [6.52, 9.135, 24.378], [6.477, 10.585, 22.375], [0.049, 12.13, 26.674], [8.536, 1.448, 28.665], [2.026, 2.994, 28.777], [2.169, 4.712, 26.609], [8.577, 12.001, 30.561], [0.007, 1.45, 32.65], [2.176, 3.185, 32.72], [2.185, 4.73, 30.674], [8.575, 6.388, 26.59], [0.019, 7.807, 28.716], [2.159, 9.147, 28.643], [2.11, 10.657, 26.649], [8.583, 6.135, 30.678], [8.529, 7.647, 32.786], [2.025, 9.164, 32.717], [2.126, 10.65, 30.597], [4.214, 12.012, 26.604], [4.344, 1.428, 28.688], [6.514, 2.971, 28.701], [6.437, 4.619, 26.633], [4.334, 11.893, 30.687], [4.302, 1.41, 32.713], [6.436, 3.17, 32.684], [6.421, 4.635, 30.568], [4.332, 6.224, 26.676], [4.295, 7.706, 28.66], [6.448, 9.07, 28.748], [6.468, 10.591, 26.592], [4.329, 6.057, 30.533], [4.378, 7.628, 32.675], [6.548, 9.192, 32.816], [6.487, 10.567, 30.717]]}, "run_times": ["r²SCAN+rVV10 relaxation of a strained layer in VASP, 2 runs (4 to 32 atoms): 54 to 5,411 s each on 16 vCPUs (AMD EPYC).", "r²SCAN and HSE06 levels of a strained layer in VASP, 2 runs (4 to 32 atoms): 94 to 3,304 s each on 16 vCPUs (AMD EPYC).", "r²SCAN levels of a strained layer, without and with spin–orbit coupling, in VASP, 2 runs (4 to 32 atoms): 46 to 952 s each on 16 vCPUs (AMD EPYC, Intel Xeon).", "r²SCAN relaxation of the superlattice in VASP (128 atoms): 2,320 s on 60 vCPUs (Intel Xeon)."]}